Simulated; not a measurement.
{"material": "β-AlGaO₃/β-Al₀.₇₅In₀.₂₅GaO₃ on β-AlGaO₃(−201)", "family": "junctions of β-Ga₂O₃'s alloys", "design": {"substrate": "beta-AlGaO3", "face": "-201", "first": "beta-AlGaO3", "second": "beta-Al0.75In0.25GaO3"}, "junction": "β-AlGaO₃/β-Al₀.₇₅In₀.₂₅GaO₃ on β-AlGaO₃(−201)", "structure": "β-gallia", "substrate": "β-AlGaO₃", "face": "(−201)", "method": {"program": "dft", "version": "0.2.0 for most permittivities and relaxations of superlattices", "settings": "PAW at 520 eV. Each layer is relaxed in r²SCAN as a strained bulk crystal. Its band edges are those of a dielectric-dependent hybrid, which is PBE0 with its share of exact exchange set once to the inverse of the layer's electronic permittivity in r²SCAN. r²SCAN adds the shifts from a finer k-mesh and from spin–orbit coupling. The potentials at the atoms of an r²SCAN superlattice line up the two layers, whose middles are held while the interfaces relax, and the barriers are the mean of its two interfaces'."}, "check_against_measurements": {"summary": "The barrier for electrons was compared with 10 measured junctions of β-(Al,Ga)₂O₃ on β-Ga₂O₃ (Bhuiyan et al., 2020, 2021 and 2023; Wakabayashi et al., 2018), each a valence offset from photoemission plus measured gaps, with up to 52% Al, which was rounded to eighths. Its mean error was 0.07 eV in a value and 0.12 eV in a change between two junctions, but nine of the ten come from one laboratory and are uncertain by 0.15 to 0.2 eV, and four are on (100), which isn't offered here since its calculated value depends by up to 0.2 eV on where the alloy's cell is cut. The barrier for holes, on which the type of alignment rests, failed its check, and the face's effect, alloys with In or more Al, other substrates and the gaps are unchecked.", "properties": {"barrier for electrons": {"bar": "met", "least_change_taken_as_resolved": "0.2 eV"}}, "failed": {"barrier for holes": "an error in a change of 0.133 eV, against a bar of 0.06 and 0.125 for predicting no change"}}, "warnings": "An alloy is one small ordered cell, the interfaces are undoped, and the atoms don't vibrate. Whether a layer could be grown, or would relax its strain, separate or take another structure, is untested.", "definitions": "The barrier for electrons is the second layer's conduction edge less the first's, and that for holes is the first's valence edge less the second's. Of the four methods, the last is the result, and the only one that the check against measurements speaks of. The substrate only sets the lattice in the plane. Strain is positive under tension, against a lattice that in an alloy is interpolated linearly between calculated ones.", "barriers_from_the_first_layer_into_the_second_eV": {"r²SCAN": {"electrons": -0.321, "holes": -0.223}, "HSE06": {"electrons": -0.329, "holes": -0.23}, "dielectric-dependent hybrid": {"electrons": -0.383, "holes": -0.315}, "that hybrid with spin–orbit coupling": {"electrons": -0.382, "holes": -0.315}}, "calculated_alignment": "straddling (type I)", "layers": [{"material": "β-AlGaO₃", "is_an_ordered_model_of_an_alloy": true, "strains_along_the_cell_vectors_in_the_plane_percent": [0.0, 0.0], "principal_strains_in_the_plane_percent": [0.0, 0.0], "strain_along_the_growth_percent": -0.14, "mean_bonds_A": {"Al–O": 1.932, "Ga–O in tetrahedra": 1.842}, "electronic_permittivity_r2scan": 3.34, "share_of_exact_exchange": 0.299, "orbitals_of_the_edges_r2scan": {"valence": {"O 2p": 0.981, "Ga 4p": 0.007}, "conduction": {"O 2s": 0.309, "O 2p": 0.058, "Al 3s": 0.198, "Ga 4s": 0.426, "Ga 4p": 0.007}}, "gap_eV": {"r²SCAN": 3.95, "HSE06": 5.083, "dielectric-dependent hybrid": 6.335, "that hybrid with spin–orbit coupling": 6.335}, "structure_before_relaxing_A": {"symbols": ["O", "O", "O", "O", "O", "O", "O", "O", "O", "O", "O", "O", "Al", "Al", "Al", "Al", "Ga", "Ga", "Ga", "Ga"], "cell": [[14.462054, 0.0, 0.0], [0.0, 2.974, 0.0], [3.370981, 0.0, 4.613706]], "positions": [[3.233438, 0.0, 1.001174], [10.464465, 1.487, 1.001174], [12.817431, 0.0, 1.015015], [5.586404, 1.487, 1.015015], [8.066489, 0.0, 1.222632], [15.297516, 1.487, 1.222632], [9.766546, 0.0, 3.391074], [2.535519, 1.487, 3.391074], [5.015604, 0.0, 3.598691], [12.246631, 1.487, 3.598691], [14.599597, 0.0, 3.612532], [7.36857, 1.487, 3.612532], [4.937324, 0.0, 0.027682], [12.168351, 1.487, 0.027682], [12.895711, 0.0, 4.586024], [5.664684, 1.487, 4.586024], [14.458297, 0.0, 1.776277], [7.22727, 1.487, 1.776277], [3.374738, 0.0, 2.837429], [10.605765, 1.487, 2.837429]]}, "structure_after_relaxing_A": {"symbols": ["O", "O", "O", "O", "O", "O", "O", "O", "O", "O", "O", "O", "Al", "Al", "Al", "Al", "Ga", "Ga", "Ga", "Ga"], "cell": [[14.462054, 0.0, 0.0], [0.0, 2.974, 0.0], [3.391193, 0.0, 4.607455]], "positions": [[3.250216, -0.0, 0.974133], [10.481243, 1.487, 0.974133], [12.80004, -0.0, 0.975283], [5.569013, 1.487, 0.975283], [8.118379, -0.0, 1.18213], [15.349406, 1.487, 1.18213], [9.734869, 0.0, 3.425325], [2.503841, 1.487, 3.425325], [5.053207, -0.0, 3.632172], [12.284234, 1.487, 3.632172], [14.603032, -0.0, 3.633322], [7.372004, 1.487, 3.633322], [4.919969, -0.0, 0.009762], [12.150996, 1.487, 0.009762], [12.933278, -0.0, 4.597693], [5.702251, 1.487, 4.597693], [14.450998, -0.0, 1.769082], [7.21997, 1.487, 1.769082], [3.40225, -0.0, 2.838372], [10.633277, 1.487, 2.838372]]}}, {"material": "β-Al₀.₇₅In₀.₂₅GaO₃", "is_an_ordered_model_of_an_alloy": true, "strains_along_the_cell_vectors_in_the_plane_percent": [-2.21, -2.07], "principal_strains_in_the_plane_percent": [-2.21, -2.07], "strain_along_the_growth_percent": 1.68, "mean_bonds_A": {"In–O": 2.12, "Al–O": 1.931, "Ga–O in tetrahedra": 1.838}, "electronic_permittivity_r2scan": 3.49, "share_of_exact_exchange": 0.287, "orbitals_of_the_edges_r2scan": {"valence": {"O 2p": 0.978, "Ga 4p": 0.006}, "conduction": {"O 2s": 0.294, "O 2p": 0.078, "In 5s": 0.152, "Al 3s": 0.115, "Ga 4s": 0.34, "Ga 4p": 0.013}}, "gap_eV": {"r²SCAN": 3.407, "HSE06": 4.524, "dielectric-dependent hybrid": 5.637, "that hybrid with spin–orbit coupling": 5.637}, "structure_before_relaxing_A": {"symbols": ["O", "O", "O", "O", "O", "O", "O", "O", "O", "O", "O", "O", "In", "Al", "Al", "Al", "Ga", "Ga", "Ga", "Ga"], "cell": [[14.462054, 0.0, 0.0], [0.0, 2.974, 0.0], [3.46436, 0.0, 4.733283]], "positions": [[3.253701, 0.0, 1.027122], [10.484729, 1.487, 1.027122], [12.837974, 0.0, 1.041322], [5.606947, 1.487, 1.041322], [8.091234, 0.0, 1.25432], [15.322261, 1.487, 1.25432], [9.83518, 0.0, 3.478963], [2.604153, 1.487, 3.478963], [5.08844, 0.0, 3.691961], [12.319467, 1.487, 3.691961], [14.672713, 0.0, 3.706161], [7.441685, 1.487, 3.706161], [4.937885, 0.0, 0.0284], [12.168912, 1.487, 0.0284], [12.988529, 0.0, 4.704883], [5.757502, 1.487, 4.704883], [14.494248, 0.0, 1.822314], [7.263221, 1.487, 1.822314], [3.432166, 0.0, 2.910969], [10.663193, 1.487, 2.910969]]}, "structure_after_relaxing_A": {"symbols": ["O", "O", "O", "O", "O", "O", "O", "O", "O", "O", "O", "O", "In", "Al", "Al", "Al", "Ga", "Ga", "Ga", "Ga"], "cell": [[14.462054, 0.0, 0.0], [0.0, 2.974, 0.0], [3.412772, 0.0, 4.75095]], "positions": [[3.068443, 0.0, 1.062362], [10.508274, 1.487, 0.931344], [12.751004, -0.0, 1.016821], [5.637049, 1.487, 1.281358], [8.189372, -0.0, 1.191985], [15.246689, 1.487, 1.262158], [9.961295, -0.0, 3.361619], [2.487858, 1.487, 3.539039], [4.941634, 0.0, 3.831915], [12.396465, 1.487, 3.722795], [14.647008, 0.0, 3.737287], [7.255898, 1.487, 3.698092], [4.980725, 0.0, 0.007323], [12.155479, 1.487, -0.030349], [13.007369, 0.0, 4.71681], [5.576362, 1.487, 4.775772], [14.389852, 0.0, 1.870906], [7.346607, 1.487, 1.854004], [3.355443, 0.0, 2.914357], [10.845436, 1.487, 2.763905]]}}], "superlattice": {"thicknesses_A": {"β-Al₀.₇₅In₀.₂₅GaO₃": 14.3, "β-AlGaO₃": 13.8}, "atoms_held": [1, 4, 7, 10, 13, 16, 19, 22, 25, 28, 31, 34, 37, 40, 43, 46, 49, 52, 55, 58, 61, 64, 67, 70, 73, 76, 79, 82, 85, 88, 91, 94, 97, 100, 103, 106, 109, 112, 115, 118], "structure_before_relaxing_A": {"symbols": ["O", "O", "O", "O", "O", "O", "O", "O", "O", "O", "O", "O", "O", "O", "O", "O", "O", "O", "O", "O", "O", "O", "O", "O", "O", "O", "O", "O", "O", "O", "O", "O", "O", "O", "O", "O", "In", "In", "In", "Al", "Al", "Al", "Al", "Al", "Al", "Al", "Al", "Al", "Ga", "Ga", "Ga", "Ga", "Ga", "Ga", "Ga", "Ga", "Ga", "Ga", "Ga", "Ga", "O", "O", "O", "O", "O", "O", "O", "O", "O", "O", "O", "O", "O", "O", "O", "O", "O", "O", "O", "O", "O", "O", "O", "O", "O", "O", "O", "O", "O", "O", "O", "O", "O", "O", "O", "O", "Al", "Al", "Al", "Al", "Al", "Al", "Al", "Al", "Al", "Al", "Al", "Al", "Ga", "Ga", "Ga", "Ga", "Ga", "Ga", "Ga", "Ga", "Ga", "Ga", "Ga", "Ga"], "cell": [[14.462054, 0.0, 0.0], [0.0, 2.974, 0.0], [5.949841, 0.0, 28.075215]], "positions": [[3.068443, 0.0, 1.062362], [6.481215, 0.0, 5.813312], [9.893987, 0.0, 10.564262], [10.508274, 1.487, 0.931344], [13.921046, 1.487, 5.682294], [2.871764, 1.487, 10.433244], [12.751004, 0.0, 1.016821], [1.701722, 0.0, 5.767771], [5.114494, 0.0, 10.518721], [5.637049, 1.487, 1.281358], [9.049821, 1.487, 6.032308], [12.462593, 1.487, 10.783258], [8.189372, 0.0, 1.191985], [11.602144, 0.0, 5.942935], [15.014916, 0.0, 10.693885], [0.784635, 1.487, 1.262158], [4.197407, 1.487, 6.013108], [7.610179, 1.487, 10.764058], [9.961295, 0.0, 3.361619], [13.374067, 0.0, 8.112569], [16.786839, 0.0, 12.863519], [2.487858, 1.487, 3.539039], [5.90063, 1.487, 8.289989], [9.313402, 1.487, 13.040939], [4.941634, 0.0, 3.831915], [8.354406, 0.0, 8.582865], [11.767178, 0.0, 13.333815], [12.396465, 1.487, 3.722795], [15.809237, 1.487, 8.473745], [4.759955, 1.487, 13.224695], [14.647008, 0.0, 3.737287], [3.597726, 0.0, 8.488237], [7.010498, 0.0, 13.239187], [7.255898, 1.487, 3.698092], [10.66867, 1.487, 8.449042], [14.081442, 1.487, 13.199992], [4.980725, 0.0, 0.007323], [8.393497, 0.0, 4.758273], [11.806269, 0.0, 9.509223], [18.10532, 1.487, 28.044866], [1.106197, 1.487, 4.720601], [4.518969, 1.487, 9.471551], [13.007369, 0.0, 4.71681], [16.420141, 0.0, 9.46776], [5.370859, 0.0, 14.21871], [5.576362, 1.487, 4.775772], [8.989134, 1.487, 9.526722], [12.401906, 1.487, 14.277672], [14.389852, 0.0, 1.870906], [3.34057, 0.0, 6.621856], [6.753342, 0.0, 11.372806], [7.346607, 1.487, 1.854004], [10.759379, 1.487, 6.604954], [14.172151, 1.487, 11.355904], [3.355443, 0.0, 2.914357], [6.768215, 0.0, 7.665307], [10.180987, 0.0, 12.416257], [10.845436, 1.487, 2.763905], [14.258208, 1.487, 7.514855], [3.208926, 1.487, 12.265805], [13.488532, 0.0, 15.226983], [16.879725, 0.0, 19.834438], [5.808864, 0.0, 24.441893], [6.257505, 1.487, 15.226983], [9.648698, 1.487, 19.834438], [13.039891, 1.487, 24.441893], [8.576302, 0.0, 15.228133], [11.967495, 0.0, 19.835588], [15.358688, 0.0, 24.443043], [15.807329, 1.487, 15.228133], [4.736468, 1.487, 19.835588], [8.127661, 1.487, 24.443043], [3.894641, 0.0, 15.43498], [7.285834, 0.0, 20.042435], [10.677027, 0.0, 24.64989], [11.125668, 1.487, 15.43498], [14.516861, 1.487, 20.042435], [17.908054, 1.487, 24.64989], [5.511131, 0.0, 17.678175], [8.902324, 0.0, 22.28563], [12.293517, 0.0, 26.893085], [12.742157, 1.487, 17.678175], [16.13335, 1.487, 22.28563], [19.524543, 1.487, 26.893085], [15.291523, 0.0, 17.885022], [18.682716, 0.0, 22.492477], [7.611855, 0.0, 27.099932], [8.060496, 1.487, 17.885022], [11.451689, 1.487, 22.492477], [14.842882, 1.487, 27.099932], [10.379294, 0.0, 17.886172], [13.770487, 0.0, 22.493627], [17.16168, 0.0, 27.101082], [17.61032, 1.487, 17.886172], [6.539459, 1.487, 22.493627], [9.930652, 1.487, 27.101082], [15.158285, 0.0, 14.262612], [4.087424, 0.0, 18.870067], [7.478617, 0.0, 23.477522], [7.927258, 1.487, 14.262612], [11.318451, 1.487, 18.870067], [14.709644, 1.487, 23.477522], [8.70954, 0.0, 18.850543], [12.100733, 0.0, 23.457998], [15.491926, 0.0, 28.065453], [15.940567, 1.487, 18.850543], [19.33176, 1.487, 23.457998], [8.260899, 1.487, 28.065453], [10.22726, 0.0, 16.021932], [13.618453, 0.0, 20.629387], [17.009646, 0.0, 25.236842], [17.458286, 1.487, 16.021932], [6.387425, 1.487, 20.629387], [9.778618, 1.487, 25.236842], [13.640566, 0.0, 17.091222], [17.031759, 0.0, 21.698677], [5.960898, 0.0, 26.306132], [6.409539, 1.487, 17.091222], [9.800732, 1.487, 21.698677], [13.191925, 1.487, 26.306132]]}, "structure_after_relaxing_A": {"symbols": ["O", "O", "O", "O", "O", "O", "O", "O", "O", "O", "O", "O", "O", "O", "O", "O", "O", "O", "O", "O", "O", "O", "O", "O", "O", "O", "O", "O", "O", "O", "O", "O", "O", "O", "O", "O", "In", "In", "In", "Al", "Al", "Al", "Al", "Al", "Al", "Al", "Al", "Al", "Ga", "Ga", "Ga", "Ga", "Ga", "Ga", "Ga", "Ga", "Ga", "Ga", "Ga", "Ga", "O", "O", "O", "O", "O", "O", "O", "O", "O", "O", "O", "O", "O", "O", "O", "O", "O", "O", "O", "O", "O", "O", "O", "O", "O", "O", "O", "O", "O", "O", "O", "O", "O", "O", "O", "O", "Al", "Al", "Al", "Al", "Al", "Al", "Al", "Al", "Al", "Al", "Al", "Al", "Ga", "Ga", "Ga", "Ga", "Ga", "Ga", "Ga", "Ga", "Ga", "Ga", "Ga", "Ga"], "cell": [[14.462054, 0.0, 0.0], [0.0, 2.974, 0.0], [5.949841, 0.0, 28.075215]], "positions": [[3.063882, 0.0, 1.097934], [6.481215, 0.0, 5.813312], [9.905616, 0.0, 10.564944], [10.537506, 1.487, 0.970928], [13.921046, 1.487, 5.682294], [2.861407, 1.487, 10.482965], [12.776411, 0.0, 1.040357], [1.701722, 0.0, 5.767771], [5.133138, -0.0, 10.49549], [5.626012, 1.487, 1.295545], [9.049821, 1.487, 6.032308], [12.496398, 1.487, 10.795041], [8.205665, 0.0, 1.234029], [11.602144, 0.0, 5.942935], [15.013393, -0.0, 10.682381], [0.788056, 1.487, 1.271794], [4.197407, 1.487, 6.013108], [7.622093, 1.487, 10.772868], [9.974657, 0.0, 3.387377], [13.374067, 0.0, 8.112569], [16.574628, -0.0, 12.970988], [2.488242, 1.487, 3.546997], [5.90063, 1.487, 8.289989], [9.320538, 1.487, 13.037202], [4.952537, 0.0, 3.841451], [8.354406, 0.0, 8.582865], [11.845291, 0.0, 13.268237], [12.41649, 1.487, 3.72914], [15.809237, 1.487, 8.473745], [4.64773, 1.487, 13.217282], [14.656173, 0.0, 3.748471], [3.597726, 0.0, 8.488237], [6.954256, -0.0, 13.237147], [7.25481, 1.487, 3.706289], [10.66867, 1.487, 8.449042], [14.241081, 1.487, 13.247872], [4.953422, -0.0, 0.025221], [8.393497, 0.0, 4.758273], [11.818399, 0.0, 9.525532], [18.130614, 1.487, 28.08866], [1.106197, 1.487, 4.720601], [4.524694, 1.487, 9.499561], [13.01334, 0.0, 4.733419], [16.420141, 0.0, 9.46776], [5.298869, -0.0, 14.197192], [5.585014, 1.487, 4.791733], [8.989134, 1.487, 9.526722], [12.519352, 1.487, 14.194323], [14.405517, 0.0, 1.897367], [3.34057, 0.0, 6.621856], [6.751824, -0.0, 11.36319], [7.337114, 1.487, 1.864925], [10.759379, 1.487, 6.604954], [14.206531, 1.487, 11.389539], [3.366693, 0.0, 2.945259], [6.768215, 0.0, 7.665307], [10.200709, 0.0, 12.419503], [10.855109, 1.487, 2.801948], [14.258208, 1.487, 7.514855], [3.022187, 1.487, 12.361975], [13.491941, -0.0, 15.18912], [16.879725, 0.0, 19.834438], [5.797705, -0.0, 24.439857], [6.234309, 1.487, 15.194386], [9.648698, 1.487, 19.834438], [13.05269, 1.487, 24.396096], [8.553968, -0.0, 15.201489], [11.967495, 0.0, 19.835588], [15.342335, 0.0, 24.462354], [15.828508, 1.487, 15.185761], [4.736468, 1.487, 19.835588], [8.102657, 1.487, 24.428855], [3.890577, -0.0, 15.40404], [7.285834, 0.0, 20.042435], [10.68611, 0.0, 24.67043], [11.119234, 1.487, 15.432883], [14.516861, 1.487, 20.042435], [17.896998, 1.487, 24.642731], [5.505613, -0.0, 17.664593], [8.902324, 0.0, 22.28563], [12.523462, 0.0, 26.80048], [12.743601, 1.487, 17.671408], [16.13335, 1.487, 22.28563], [19.509288, 1.487, 26.892883], [15.279768, -0.0, 17.872288], [18.682716, 0.0, 22.492477], [7.515595, -0.0, 27.178148], [8.046555, 1.487, 17.878142], [11.451689, 1.487, 22.492477], [14.966726, 1.487, 27.113243], [10.371068, -0.0, 17.877586], [13.770487, 0.0, 22.493627], [17.217914, 0.0, 27.105731], [17.605914, 1.487, 17.87611], [6.539459, 1.487, 22.493627], [9.748953, 1.487, 27.049073], [15.172862, -0.0, 14.22664], [4.087424, 0.0, 18.870067], [7.464007, -0.0, 23.461018], [7.905197, 1.487, 14.221028], [11.318451, 1.487, 18.870067], [14.706894, 1.487, 23.447006], [8.705329, -0.0, 18.835208], [12.100733, 0.0, 23.457998], [15.571304, 0.0, 28.095278], [15.931554, 1.487, 18.832245], [19.33176, 1.487, 23.457998], [8.13259, 1.487, 28.146235], [10.209554, -0.0, 15.99879], [13.618453, 0.0, 20.629387], [17.009016, 0.0, 25.248128], [17.466036, 1.487, 16.004702], [6.387425, 1.487, 20.629387], [9.749414, 1.487, 25.197506], [13.627744, -0.0, 17.05625], [17.031759, 0.0, 21.698677], [5.930877, -0.0, 26.302039], [6.40139, 1.487, 17.059745], [9.800732, 1.487, 21.698677], [13.391507, 1.487, 26.214866]]}}, "run_times": ["r²SCAN relaxation of a strained layer in the DFT code (20 atoms): 27 s on 16 vCPUs (Intel Xeon).", "r²SCAN bands and permittivity of a strained layer in the DFT code (20 atoms): 112 s on 16 vCPUs (AMD EPYC).", "r²SCAN, HSE06, dielectric-dependent hybrid and spin–orbit levels of a strained layer in the DFT code (20 atoms): 102 s on 16 vCPUs (AMD EPYC).", "r²SCAN relaxation of a strained layer in the DFT code (20 atoms): 66 s on 16 vCPUs (Intel Xeon).", "r²SCAN bands and permittivity of a strained layer in the DFT code (20 atoms): 155 s on 16 vCPUs (Intel Xeon).", "r²SCAN, HSE06, dielectric-dependent hybrid and spin–orbit levels of a strained layer in the DFT code (20 atoms): 40 s on 16 vCPUs (AMD EPYC).", "r²SCAN relaxation of the superlattice (120 atoms): 101 s on 16 vCPUs (Intel Xeon)."]}